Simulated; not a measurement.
{"formula": "Nb12In3Ga", "space_group": "Pmmm", "property": "optical response and colour of a metal", "method": {"name": "r²SCAN", "program": "dft", "known_error": "In our tests on 21 metals, its reflectance near 633 nm missed the measured one by 4 percentage points in the median, but by 19 to 28 in copper, TiN and AuAl₂, and in an earlier test by 38 in VN."}, "notes": ["The spectrum is that of independent particles, without local fields or spin–orbit coupling. The free electrons' damping isn't calculated, but taken as 0.1 eV. The transitions between bands are smeared by 0.1 eV, and their lifetimes, which would smooth peaks and dips, are left out.", "A reflectance is a flat surface's at normal incidence, and the colour is that of its mirror reflection in daylight. They and ε are means over polarisations. The film is free-standing and has that mean ε, and the sunlight is AM1.5G. The sphere is far smaller than the wavelength, and a value for a range is a mean over photon energy. The dip is the lowest clear local minimum from 390 to 750 nm, and its place is only rough.", "The lowest plasmon is taken as the first energy at which ε₁ rises through zero with an ε₂ under 2, or under 5 if that zero is sharp. The strongest peak of energy loss can lie far higher. Over 8 eV ε₁ often grazes zero, so the plasmon can be many eV wide, and another zero could have counted. Its energy hasn't been tested against measurement."], "values": {"unscreened_plasma_energy_of_free_electrons_eV": 3.18, "least_unscreened_plasma_energy_over_polarisations_eV": 3.06, "polarisation_of_plasmon_and_onset": "none, as they are those of the mean ε", "lowest_plasmon_eV": 18.88, "interband_onset_eV": null, "reflectance_percent": {"450 nm": 56, "550 nm": 57, "633 nm": 61, "650 nm": 61}, "permittivity_at_633_nm": {"ε1": -3.5, "ε2": 27}, "dip_in_reflectance": {"wavelength_nm": 490, "reflectance_percent": 53}, "interband_ε2": {"0.5 eV": 123, "0.75 eV": 57, "1 eV": 25, "1.25 eV": 30, "1.5 eV": 31, "2 eV": 26, "3 eV": 21, "5 eV": 9.3}, "plasmonic_quality_−ε1/ε2_at_633_nm": 0.13, "colour_CIELAB": {"L*": 80, "a*": 3, "b*": 2, "C*": 4}, "sunlight_absorbed_by_an_opaque_piece_percent": 37, "daylight_through_a_10_nm_film_percent": 19, "width_of_hyperbolic_range_eV": 0.0, "absorption_of_a_small_sphere_in_water_um2_per_um3": {"400 to 700 nm": 11, "700 to 1350 nm": 4.6}, "mean_interband_ε2_from_800_to_2500_nm": 46}, "structure": {"cell": {"a": 5.268, "b": 5.288, "c": 10.525}, "sites": [["Nb", "2i", 0.2465, 0, 0], ["Nb", "2j", 0.2637, 0, 0.5], ["Nb", "2r", 0, 0.5, 0.1277], ["Nb", "2r", 0, 0.5, 0.3793], ["Nb", "4v", 0.5, 0.2533, 0.2588], ["In", "1f", 0.5, 0.5, 0], ["In", "2q", 0, 0, 0.2506], ["Ga", "1h", 0.5, 0.5, 0.5]], "relaxed_in": "r²SCAN", "starting_structure": "a calculated one from the Alexandria database"}, "ground_state": {"method": "r²SCAN", "program": "dft", "energy_above_hull_meV_per_atom": 39, "magnetic_order": "none"}, "notes_on_the_results": {"notes": ["The free electrons' plasma energy is 3.18 eV (3.2 along a, 3.2 along b and 3.1 along c). The mean ε₁ first rises through zero at 1.42 eV, but with an ε₂ of 31 that is too damped to count as a plasmon. The lowest zero that is sharp, or has little loss, is the plasmon at 18.88 eV.", "Up to 8 eV, the mean ε₂ of the transitions between bands has a local peak of 9.7 at 5.9 eV. It is already over 1 at 0.3 eV, the lowest energy that is looked at, so no onset is given. A clear window, in which it stays under 1 just above the plasmon, is looked for only where the plasmon lies under 5 eV.", "At 633 nm, depending on the polarisation, it reflects 60% along a, 60% along b and 62% along c, a contrast of 3 points by the unrounded values.", "The absorption of a small sphere of it in water has no strong, clear peak between 0.5 and 5 eV, but rises to 57 μm² per μm³ by 5 eV. The sphere's plasmon needs ε₁ near −3.5 and a small ε₂.", "From 1.24 eV to 1.82 eV, ε₁ is negative for one polarisation and positive for another, and that is the widest of several such stretches. But to count as hyperbolic it has to be larger in size than ε₂ in both, and no such range is 0.05 eV wide. Within that stretch it comes nearest at 1.40 eV, where ε is −0.50 + 31i along a, −1.3 + 32i along b and 1.4 + 32i along c."]}, "run_times": {"this_property": ["r²SCAN single point with independent-particle optics (16 atoms, 196 k-points, 98-point k-mesh for the optics, 253 bands, k·p interpolation between the k-points): 7.1 min on 4 vCPUs (Intel Xeon)."]}}